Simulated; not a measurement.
{"formula": "Sc8GaAl2", "space_group": "Immm", "property": "electric field gradients and quadrupole couplings", "method": {"name": "r²SCAN", "program": "dft", "known_error": "In our tests on 74 crystals, none a known magnet or with a U, 83 quadrupole couplings lay typically 10% from the measured ones, but small ones can be far off, and in four salts with nearly degenerate d orbitals Fe's Mössbauer splittings were mostly 1.6 to 3 times too large."}, "notes": ["The gradients are for atoms at rest. Vzz is the tensor's principal value of largest size. A coupling is the size of eQVzz/h, for the isotope's tabulated quadrupole moment Q (Stone, IAEA, INDC(NDS)-0833, 2021). A site's number counts its element's sites in the structure's order.", "The gradients are those of the magnetic state, whose order, uneven filling of the orbitals or slight distortion can give a site a gradient or an asymmetry that the structure's symmetry forbids. Where it makes a site's atoms differ, the largest is given. An NQR line leaves out the hyperfine field of that order, which would split it.", "The remaining notes are on the crystal's structure and ground state.", "r²SCAN can give a metal moments that are too large, or that the real one lacks, and can choose the wrong order."], "caution": "Some of these results are doubtful; see the notes after them.", "values": {"sites": {"Sc1": {"Vzz_1e21_V_per_m2": -3.16, "asymmetry": 0.05, "isotope": "45Sc", "quadrupole_coupling_size_MHz": 16.8, "highest_NQR_line_MHz": 3.6}, "Sc2": {"Vzz_1e21_V_per_m2": 0.16, "asymmetry": 0.11, "isotope": "45Sc", "quadrupole_coupling_size_MHz": 0.874, "highest_NQR_line_MHz": 0.187}, "Sc3": {"Vzz_1e21_V_per_m2": 2.1, "asymmetry": 0.13, "isotope": "45Sc", "quadrupole_coupling_size_MHz": 11.2, "highest_NQR_line_MHz": 2.39}, "Ga": {"Vzz_1e21_V_per_m2": 1.56, "asymmetry": 0.91, "isotope": "69Ga", "quadrupole_coupling_size_MHz": 6.46, "highest_NQR_line_MHz": 3.65}, "Al": {"Vzz_1e21_V_per_m2": 1.65, "asymmetry": 0.71, "Vzz_axis": "along b", "isotope": "27Al", "quadrupole_coupling_size_MHz": 5.86, "highest_NQR_line_MHz": 1.63}}}, "structure": {"cell": {"a": 4.685, "b": 7.43, "c": 13.853}, "sites": [["Sc", "4g", 0, 0.2987, 0], ["Sc", "4i", 0, 0, 0.1498], ["Sc", "8l", 0, 0.2187, 0.347], ["Ga", "2b", 0, 0.5, 0.5], ["Al", "4j", 0.5, 0, 0.3075]], "relaxed_in": "r²SCAN", "starting_structure": "a calculated one from the Alexandria database"}, "ground_state": {"method": "r²SCAN", "program": "dft", "energy_above_hull_meV_per_atom": 95, "magnetic_order": "antiferromagnetic"}, "notes_on_the_results": {"notes": ["By Löwdin's projections, Al's p orbital along the axis of Vzz holds 0.95 electrons, and the two across it 1.03 each on average. These counts move charge from anions to cations, so they compare only between sites with like neighbours, and to about 0.03 electron. In our tests an imbalance of under 0.2 electron followed the gradient poorly.", "At Sc1, Sc2, Sc3 and Ga, a coarser mesh of k-points may change the gradient by up to a quarter, or by 0.04 × 10²¹ V/m² where it is small.", "Where the asymmetry is near 1, Vzz's sign and axis say little."]}, "run_times": {"this_property": ["r²SCAN single point with electric field gradients, 2 runs (22 atoms, spin-polarised): 40 s (210 k-points) and 2.4 min (420 k-points) on 16 vCPUs.", "r²SCAN single point (22 atoms, 216 k-points, spin-polarised): 2.6 min on 16 vCPUs (Intel Xeon).", "Together these used 90 vCPU-minutes."]}}